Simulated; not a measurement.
{"formula": "YNbRu2", "space_group": "P4/mmm", "property": "Bader charges", "method": {"name": "r²SCAN, with Bader's analysis of the density", "program": "our DFT code", "known_error": "In our tests on over 100 crystals, our DFT code's and VASP's mean charges of an element differed by 0.01 e in the median, and by about 0.3 e at most, in perchlorates, where our DFT code's match a calculation with all the electrons."}, "notes": ["A Bader charge is not an oxidation state: in a salt it's usually smaller, and in an alloy it also counts how the atoms share the space.", "Our own script averages the atoms' charges, and gives any maximum of the density on a bond between two like atoms of a non-metal or metalloid to those atoms.", "Electrons between the atoms, as in an electride, count as an atom's unless the density has a maximum there."], "structure": {"cell": {"a": 3.227, "c": 6.77}, "sites": [["Y", "1a", 0, 0, 0], ["Nb", "1b", 0, 0, 0.5], ["Ru", "2h", 0.5, 0.5, 0.2809]], "relaxed_in": "r²SCAN", "starting_structure": "a calculated one from the Open Quantum Materials Database"}, "values": {"mean_charges_e": {"Y": 1.5, "Nb": 1.25, "Ru": -1.37}, "mean_basin_volumes_Å3": {"Y": 14.2, "Nb": 13.3, "Ru": 21.5}}, "ground_state": {"method": "r²SCAN", "program": "our DFT code", "energy_above_hull_meV_per_atom": 0, "magnetic_order": "none"}, "run_times": {"this_property": ["Our DFT code, r²SCAN single point with Bader charges (4 atoms, 3,072 k-points): 15 s on 4 vCPUs (AMD EPYC)."]}}